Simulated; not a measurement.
{"formula": "C14H10F2N2O2", "space_group": "P2_1/c", "property": "spin–orbit splittings at the band edges", "method": {"name": "r²SCAN with spin–orbit coupling", "program": "dft", "known_error": "In our tests on 11 semiconductors with no atom heavier than tellurium, r²SCAN's split-off energies were typically 5% under the measured ones (in Carrier and Wei, arXiv:cond-mat/0403409), while its gaps are usually too narrow, and its spin splittings have had only one test against measurement (Sakano et al., arXiv:1205.3005)."}, "notes": ["The bands, and so the gap, were made self-consistent with spin–orbit coupling, with no atom moved.", "The crystal has an inversion, which with time reversal keeps every level twofold, so no band's spins are split.", "Coordinates of k are in the reciprocal axes of the conventional cell.", "The remaining notes are on the crystal's structure and ground state.", "In a crystal of molecules, the gap in r²SCAN+rVV10 was typically 35 to 45% narrower than by G₀W₀ in our tests."], "structure": {"cell": {"a": 4.739, "b": 6.78, "c": 17.661, "beta": 92.9}, "sites": [["C", "4e", 0.0336, 0.1305, 0.4039], ["C", "4e", 0.1012, 0.704, 0.8594], ["C", "4e", 0.1242, 0.1815, 0.6934], ["C", "4e", 0.1392, 0.2117, 0.9561], ["C", "4e", 0.1792, 0.5492, 0.9072], ["C", "4e", 0.1893, 0.6481, 0.1503], ["C", "4e", 0.2697, 0.4961, 0.1988], ["H", "4e", 0.1848, 0.1986, 0.2314], ["H", "4e", 0.2179, 0.6586, 0.3632], ["H", "4e", 0.2603, 0.5838, 0.5332], ["H", "4e", 0.3555, 0.5652, 0.9481], ["H", "4e", 0.4428, 0.5177, 0.2402], ["O", "4e", 0.3871, 0.2085, 0.9817], ["N", "4e", 0.0457, 0.571, 0.5254], ["F", "4e", 0.3282, 0.6786, 0.6588]], "relaxed_in": "r²SCAN+rVV10", "starting_structure": "a measured one from the Crystallography Open Database"}, "values": {"r²SCAN_gap_without_the_coupling_eV": 2.93, "r²SCAN_gap_with_the_coupling_eV": 2.93, "valence_top_at": "zone-boundary point k = (0.5, 0, 0)", "conduction_bottom_at": "zone-boundary point k = (0.5, 0, 0)", "valence_spin_splitting_meV": 0, "valence_spin_splitting_coefficient_α_eV_Å": 0, "conduction_spin_splitting_meV": 0, "conduction_spin_splitting_coefficient_α_eV_Å": 0}, "ground_state": {"method": "r²SCAN+rVV10", "program": "dft", "energy_above_hull_meV_per_atom": 300, "magnetic_order": "none"}, "notes_on_the_results": {"notes": ["Without the coupling, neither edge is a threefold level that lies clear of the other bands, so no split-off energy is given.", "The remaining notes are on the crystal's structure and ground state.", "Its volume ends 7% smaller than in the measured structure from which it began. The calculation leaves out thermal and zero-point expansion."]}, "run_times": {"this_property": ["r²SCAN single point, 2 runs (60 atoms): 10 s (16 k-points) and 16 s (72 k-points) on 16 vCPUs (Intel Xeon).", "r²SCAN single point with band energies, 2 runs (60 atoms, 16 k-points): 8 s (bands at 33 k-points) and 33 s (bands at 52 k-points) on 16 vCPUs.", "r²SCAN+SOC single point with band energies (60 atoms, 16 k-points, with a search for the band edges over many further k-points): 37 s on 16 vCPUs (Intel Xeon).", "Together these used 28 vCPU-minutes."]}}